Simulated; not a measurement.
{"guest": "O", "face": "RuAl(100)", "about": "O on the face and between the atoms under it. That bears on whether it gathers at the face of a growing film of RuAl, or is buried in it. The face was cut from the crystal with a = 2.99 Å, with Al outermost.", "coverage": "7 O atoms in the cell, or 9.8 on each nm². One goes under the face while the others stay on their sites.", "method": "Plane-wave PAW DFT in VASP 6.6.1, with its usual datasets at 450 eV. rev-vdW-DF2 made the structures, from the proposals of the learned potential PET-MAD. RPBE, BEEF-vdW and r²SCAN+rVV10 are single points on those, with all lengths scaled to each one's own lattice. The face is an ideal one, in a small cell with no other defect, and energies are electronic unless they say otherwise. The slab is Al40Ru32, 11.8 Å thick with its lowest 24 atoms held, in a cell of 0.72 nm² by 25.5 Å. Its k-mesh is 3×3 for structures and 4×4 shifted for energies, which are extrapolated from a Gaussian smearing of 0.2 eV, and have a dipole correction. The slab's runs have no spin, and each state was tested for a magnet from one start in rev-vdW-DF2. Against rev-vdW-DF2's, lengths are +1.0% in RPBE, +0.6% in BEEF-vdW, -0.4% in r²SCAN+rVV10. A depth is measured from the surface that a ball of radius 4 Å traces as it rolls over the film's nuclei. An atom is on the face where that is negative, shallow down to 2.15 Å, and deep from there to 4.3 Å.", "search": "PET-MAD relaxed 64 layers on the lone atom's sites, and DFT 3 of them. The layer is the lowest whose atoms all stay apart and on the face. It was then lowered by 2 moves of a single atom each to a better site on the face. The atom that goes under is PET-MAD's most weakly bound, among those whose removal moves no other by over 0.9 Å, if there are any. PET-MAD relaxed 480 starts of that atom, on the face and under it, and found 82 minima that leave the other atoms on their sites. DFT relaxed the lowest few of each zone, and also started in up to three shallow holes where PET-MAD has no minimum. A zone's state is the lowest that ended there. Any structure in which whole planes of the film had slid was set aside, even if lower, since these values are for the unfaulted film. PET-MAD then tried 96 bands between near minima, and 48 pushes of the atom. A top is the highest saddle that DFT converged on the lowest route that was found between two states, and was followed down on both sides. A route may begin at any site on the face whose depth is less than −0.8 Å, since moves along the face are taken to be easier. A lower state or route may exist, and a hop this near the face needn't have the bulk's barrier. Last, as a test, each buried state with a film atom over 0.6 Å off its clean site was shaken at random, by about 0.08 Å an atom, and relaxed again. One such shake can miss an unstable state.", "known_errors": ["Our check against measurements, mostly quoted ones, had only lone atoms in pure metals, with no halogen and only two on a lattice site. It added the interstitials' zero-point energies. For the deepest H's energy against the enthalpy of solution in the bulk, in 14 cases (H), rev-vdW-DF2 was off by a mean 0.11 eV (24% of their mean size), and by 21% in the changes between them, which met our mark. The first figure is 42% in RPBE, 52% in BEEF-vdW and 23% in r²SCAN+rVV10. For the face's state against the deepest, beside the enthalpy of segregation, in 15 cases (C, S, Si and H), rev-vdW-DF2 was off by a mean 0.29 eV (23% of their mean size), and by 56% in the changes between them, which missed our mark. The first figure is 25% in RPBE, 25% in BEEF-vdW and 30% in r²SCAN+rVV10. Those on a lattice site were off by 0.70 eV (50%) and 0.75 eV (79%), against measurements that we had marked beforehand as weak.", "For the barriers against measured ones, most of which are of diffusion in the bulk and were set beside the inner hop's, in 15 cases (C, H, N and O), rev-vdW-DF2 was off by a mean 0.24 eV (18% of their mean size), and by 34% in the changes between them, which missed our mark. The first figure is 17% in RPBE, 19% in BEEF-vdW and 19% in r²SCAN+rVV10.", "In random samples, the differences between a case's states and tops moved by a mean 0.01 eV (1% of their mean size) and at most 0.10 eV, in 174 cases, with two more k-points each way in rev-vdW-DF2. Lone atoms' formation energies then moved by a mean 0.01 eV (1% of their mean size) and at most 0.14 eV, in 171 cases. The Bader charges' grid wasn't tested.", "Our DFT code, a second code with its own datasets, differed on the energies between states and tops by a mean 0.02 eV (1% of their mean size) and at most 0.14 eV, in 122 cases, and in r²SCAN+rVV10 by a mean 0.02 eV (1% of their mean size) and at most 0.15 eV, in 122 cases. It didn't repeat the formation energies.", "On lattice sites, a larger slab moved those differences in rev-vdW-DF2 by a mean 0.11 eV (13% of their mean size) and at most 0.53 eV, in 18 cases, and the formation energies by a mean 0.09 eV (5% of their mean size) and at most 0.59 eV, in 20 cases.", "Between the atoms, a larger slab moved those differences in rev-vdW-DF2 by a mean 0.08 eV (4% of their mean size) and at most 0.37 eV, in 9 cases, and the formation energies by a mean 0.05 eV (4% of their mean size) and at most 0.20 eV, in 9 cases.", "With three times the starts, on the same potential, 1 of 119 states and 1 of 15 tops were new or over 0.05 eV lower."], "states": {"on the face": {"mean_formation_energy_eV": {"from": "H2O less H2, in the gas", "rev-vdW-DF2": -1.13, "RPBE": -0.68, "BEEF-vdW": -1.06, "r²SCAN+rVV10": -1.14, "range": "0.46 eV, 46% of their mean size", "signs": "agree"}, "in_rev-vdW-DF2": {"depth_Å": -0.18, "height_over_the_clean_face's_outermost_atoms_Å": 0.14, "nearest_neighbours_Å": {"Al": [1.82, 1.83], "Ru": [2.13, 2.23]}, "nearest_other_guest_Å": 2.71, "bader_charge_e": -1.4, "largest_move_of_a_film_atom_Å": 1.86, "strain_energy_of_the_film_without_its_guests_on_the_structures_mesh_eV": 6.68, "wavenumbers_cm-1": "310 444 642"}}, "shallow": {"energy_over_that_on_the_face_eV": {"signs": "agree"}, "in_rev-vdW-DF2": {"depth_Å": 0.71, "height_over_the_clean_face's_outermost_atoms_Å": -0.04, "nearest_neighbours_Å": {"Al": [1.84, 1.85], "Ru": [2.03, 2.04]}, "nearest_other_guest_Å": 2.44, "bader_charge_e": -1.34, "largest_move_of_a_film_atom_Å": 2.04, "strain_energy_of_the_film_without_its_guests_on_the_structures_mesh_eV": 6.19, "wavenumbers_cm-1": "443 512 661"}}, "deep": {"energy_over_that_on_the_face_eV": {"rev-vdW-DF2": 2.62, "RPBE": 2.67, "BEEF-vdW": 2.74, "r²SCAN+rVV10": 2.68, "range": "0.12 eV, 4% of their mean size", "signs": "agree"}, "in_rev-vdW-DF2": {"depth_Å": 2.58, "height_over_the_clean_face's_outermost_atoms_Å": -2.72, "nearest_neighbours_Å": {"Al": [1.81, 1.81], "Ru": [2.12, 2.14]}, "nearest_other_guest_Å": 4.16, "bader_charge_e": -1.4, "largest_move_of_a_film_atom_Å": 1.58, "strain_energy_of_the_film_without_its_guests_on_the_structures_mesh_eV": 5.77, "wavenumbers_cm-1": "340 358 649"}}}, "barriers": {"rates": "By transition-state theory for one atom, at kT/h over the highest in free energy of the top and the two states, with no tunnelling or count of equivalent paths. Only that atom vibrates, harmonically and as in rev-vdW-DF2, with modes under 50 cm⁻¹ raised to that. At a top it has the two modes across its own motion.", "°C": [200, 300, 400], "from the face to the shallow state": {"route": "PET-MAD's route has 7 saddles, of which DFT tried the highest 4. DFT tried the tops of 3 routes.", "methods_in_which_the_top_lies_under_a_state_so_that_the_barrier_is_only_the_rise": ["RPBE", "BEEF-vdW"], "inward": {"rev-vdW-DF2_zero_point_change_to_the_top_eV": -0.02, "rev-vdW-DF2_prefactor_at_300_°C_per_s": "6.6e+12", "log10_rate_constant_per_s": {"rev-vdW-DF2": [1.7, 3.7, 5.1], "RPBE": [1.7, 3.7, 5.1], "BEEF-vdW": [1.3, 3.4, 4.9], "r²SCAN+rVV10": [0.4, 2.6, 4.1], "range": [1.3, 1.1, 1.0]}}, "outward": {"no_single_barrier_or_rate": "In rev-vdW-DF2 on the structures' mesh, the route passes a minimum 0.73 eV under this state, at a depth of 0.3 Å, from which it has to climb 0.56 eV. That minimum would hold the atom, and the top's height wouldn't give the time that this way takes.", "top_over_this_state_eV": {"rev-vdW-DF2": 0.07, "RPBE": -0.19, "BEEF-vdW": -0.12, "r²SCAN+rVV10": 0.13, "range": "0.32 eV, 251% of their mean size"}}, "top_in_rev-vdW-DF2": {"depth_Å": 0.7, "height_over_the_clean_face's_outermost_atoms_Å": 0.07, "nearest_neighbours_Å": {"Al": [1.85, 1.88], "Ru": [2.05, 2.11]}, "nearest_other_guest_Å": 2.49, "bader_charge_e": -1.37, "largest_move_of_a_film_atom_Å": 2.34, "strain_energy_of_the_film_without_its_guests_on_the_structures_mesh_eV": 8.37, "wavenumbers_cm-1": "466 579"}, "minima_on_its_two_sides_in_rev-vdW-DF2": {"outer": {"is": "with a further guest on another site", "depth_Å": 0.58, "eV_against_the_top_on_the_structures_mesh": -0.04}, "inner": {"is": "with a further guest on another site", "depth_Å": 0.81, "eV_against_the_top_on_the_structures_mesh": -0.14}}}, "from the shallow state to the deep state": "Unknown, which doesn't show that it's high. The search hadn't ended after 126 DFT calculations."}, "doubts": ["Some of these results are doubtful; see the notes after them."], "notes_on_the_results": {"doubts": ["The layer has rebuilt the face, with one of the film's atoms 1.9 Å off its clean site. The film's sites are counted from that form, and other such forms may be lower.", "The shallow state isn't the lowest that was found. A structure with one of the film's atoms moved by over 1.5 Å lies 0.65 eV lower, in rev-vdW-DF2 on the structures' mesh, and such structures weren't sought for themselves.", "The top before the shallow state has a whole plane of the film shifted sideways by 0.5 Å, so its energy may depend on the slab's size.", "The top before the shallow state has a minimum on its inner side that lies 0.08 eV under that side's state, so the barrier from there is that much higher.", "The top before the shallow state is mainly a motion of other atoms than the one that goes in, so its prefactors are rough."]}, "run_times": ["rev-vdW-DF2 single points on a crystal at several volumes in VASP (2 atoms): 379 s on 16 vCPUs (AMD EPYC).", "RPBE single points on a crystal at several volumes in VASP (2 atoms): 29 s on 16 vCPUs (AMD EPYC).", "BEEF-vdW single points on a crystal at several volumes in VASP (2 atoms): 378 s on 16 vCPUs (AMD EPYC).", "r²SCAN+rVV10 single points on a crystal at several volumes in VASP (2 atoms): 96 s on 16 vCPUs (AMD EPYC).", "a search with the learned potential PET-MAD, 12 runs (72 to 79 atoms): 28 to 6,716 s each on 16 vCPUs (AMD EPYC, Intel Xeon).", "rev-vdW-DF2 relaxation of a slab in VASP, with the learned potential PET-MAD choosing the steps, 37 runs (72 to 79 atoms): 755 to 5,079 s each on 16 vCPUs (AMD EPYC, Intel Xeon).", "rev-vdW-DF2 single point on a slab in VASP, with Bader's charges by critic2, 8 runs (72 to 79 atoms): 663 to 1,287 s each on 16 vCPUs (AMD EPYC).", "RPBE, BEEF-vdW and r²SCAN+rVV10 single points on a slab in VASP, 5 runs (72 to 79 atoms): 2,734 to 12,377 s each on 16 vCPUs (AMD EPYC, Intel Xeon).", "rev-vdW-DF2 test for spin in VASP (72 atoms): 2,073 s on 16 vCPUs (AMD EPYC).", "rev-vdW-DF2 test for spin, force constants of a guest, and single point without it in VASP, 4 runs (79 atoms): 3,008 to 4,991 s each on 16 vCPUs (AMD EPYC).", "rev-vdW-DF2 search for a saddle in VASP, with the learned potential PET-MAD choosing the steps, 9 runs (79 atoms): 1,998 to 3,756 s each on 16 vCPUs (AMD EPYC, Intel Xeon).", "rev-vdW-DF2 relaxations from a saddle's two sides in VASP, with the learned potential PET-MAD choosing the steps, 2 runs (79 atoms): 4,366 to 4,675 s each on 16 vCPUs (AMD EPYC, Intel Xeon).", "rev-vdW-DF2 band between two minima in VASP, with the learned potential PET-MAD choosing the steps, 2 runs (79 atoms): 16,184 to 28,916 s each on 32 vCPUs (AMD EPYC, Intel Xeon).", "rev-vdW-DF2 relaxation of a molecule, and its single points in four functionals, in VASP, 2 runs (2 to 3 atoms): 132 to 209 s each on 16 vCPUs (AMD EPYC)."]}